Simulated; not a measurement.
{"formula": "La4CoSn", "space_group": "C2/m", "property": "plasma frequency and Fermi velocity", "method": {"name": "r²SCAN", "program": "The DFT code and BoltzTraP2 26.3.1", "known_error": "In our tests on 28 metals, its plasma frequencies missed the measured ones by 13% in the median and were mostly too high, most of all in the magnets Fe and FeSn, at 1.7 and 2.6 times the measured."}, "notes": ["BoltzTraP2 interpolated the bands from 3349 irreducible k-points. The sums over the Fermi surface are at 300 K, without spin–orbit coupling. The plasma frequency is Drude's, unscreened. All electrons are taken to have one mean free path λ, which isn't calculated. Correlations that make electrons heavier are left out.", "These are the figures of the magnetic order that is given, and can change much with that order.", "The remaining notes are on the crystal's structure and ground state.", "r²SCAN puts the magnetic metals Cr, Fe and Co too low in energy beside many of their compounds, so one that has been made can seem unstable, most of all where that element is among its competing phases."], "caution": "The crystal's structure or ground state is in some doubt; see the notes after the results.", "structure": {"cell": {"a": 17.314, "b": 7.108, "c": 6.18, "beta": 108.78}, "sites": [["La", "4g", 0, 0.2437, 0], ["La", "4i", 0.2993, 0, 0.7986], ["La", "8j", 0.1174, 0.2455, 0.6058], ["Co", "4i", 0.4654, 0, 0.6501], ["Sn", "4i", 0.1928, 0, 0.1987]], "relaxed_in": "r²SCAN", "starting_structure": "a calculated one from the Alexandria database"}, "values": {"plasma_frequency_eV": 1.77, "rms_fermi_velocity_1e5_m_per_s": 2.31, "resistivity_times_mean_free_path_1e-16_ohm_m2": 38.9, "lowest_plasma_frequency_eV": 1.49, "highest_plasma_frequency_eV": 2.13, "resistivity_times_mean_free_path_along_best_axis_1e-16_ohm_m2": 27.2, "resistivity_times_mean_free_path_along_worst_axis_1e-16_ohm_m2": 53.4, "spin_polarisation_of_current_percent": -15}, "ground_state": {"method": "r²SCAN", "program": "dft", "energy_above_hull_meV_per_atom": 41, "magnetic_order": "ferromagnetic", "kind_of_order_is_decided_in_this_method": false}, "notes_on_the_results": {"notes": ["The plasma frequency is 2.13 eV along b, 1.62 at 23° from [101] and 1.49 at 25° from c, with a root mean square of 1.77.", "The resistivity times λ is 27.2 × 10⁻¹⁶ Ω m² along b, 46.1 at 14° from the normal to the bc plane and 53.4 at 14° from c, with a harmonic mean of 38.9.", "The mean plasma frequency is 1.15 eV for the majority spin and 1.34 eV for the minority spin, which add in squares. In these sums the two spins have 0.31 and 0.36 states per eV and atom, with root-mean-square velocities of 2.22 and 2.39 × 10⁵ m/s. With one relaxation time, the current's spin polarisation is 15%, in favour of the minority spin.", "The remaining notes are on the crystal's structure and ground state.", "The magnetic order is undecided, since the lowest states are too close to rank with confidence. DFT often gives a metal weak moments that the real one lacks, so this one's may not be real."]}, "run_times": {"this_property": ["r²SCAN single point with band energies, 14 runs (12 atoms, 243 k-points, spin-polarised): from 70 s (bands at 66 k-points) to 2.9 min (bands at 320 k-points) on 16 vCPUs (AMD EPYC), summing to 28 min.", "BoltzTraP2, band interpolation and Boltzmann transport, 4 runs (12 atoms, 17 bands): from 4 s (66 irreducible k-points) to 14 s (1,214 irreducible k-points) on 4 vCPUs (AMD EPYC), summing to 29 s.", "BoltzTraP2, band interpolation and Boltzmann transport (12 atoms, 17 bands, 3,349 irreducible k-points): 43 s on 32 vCPUs (AMD EPYC).", "Together these used 8.0 vCPU-hours."]}}